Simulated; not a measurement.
{"formula": "AgInSe2", "space_group": "I-42d", "property": "self-trapping of a carrier as a small polaron", "of": {"carrier": "electron"}, "method": {"name": "r²SCAN+rVV10 supercell at one k-point, searched from several distortions in PBEsol, with the carrier's self-interaction avoided by taking its energy from an orbital of the distorted, neutral cell and its forces from a run with a twentieth of it", "program": "VASP 6.6.1, with our DFT code for the permittivities", "known_error": "In 34 cases in oxides and halides, of which only three were free holes, it agreed with measurement on whether a carrier traps itself."}, "notes": ["A starting distortion around a single atom was calculated for In and Ag, and for no other element.", "The remaining notes are on the crystal's structure and ground state.", "r²SCAN+rVV10 puts Cu's and Ag's filled d levels too high, so such a compound's gap is typically 0.6 to 1.1 eV too narrow, and can close."], "structure": {"cell": {"a": 6.117, "c": 11.803}, "sites": [["Ag", "4a", 0, 0, 0], ["In", "4b", 0, 0, 0.5], ["Se", "8d", 0.2555, 0.25, 0.125]], "relaxed_in": "r²SCAN+rVV10", "starting_structure": "a measured one from the Crystallography Open Database"}, "values": {"trapping_energy_eV": 0.0}, "ground_state": {"method": "r²SCAN+rVV10", "program": "our DFT code", "energy_above_hull_meV_per_atom": 0, "magnetic_order": "none"}, "notes_on_the_results": {"notes": ["The supercell has 48 atoms, and its images lie 11.3 Å apart. In that cell, at one mean-value k-point, away from Γ, VASP relaxed three starting distortions with PBEsol, in which none bound the electron, and then the likeliest of them with r²SCAN+rVV10. In r²SCAN+rVV10, at that k-point, the undistorted cell's lowest empty orbital is 57% on Se, 27% on In and 15% on Ag, counting only what lies within spheres about the atoms, which would miss much of it if it is s-like.", "No self-trapped electron was found. From the likeliest starting structure it spread too far to count as localised in both functionals, even when the forces that it exerts on the atoms were artificially increased. So the trapping energy is given as 0. A large polaron, wider than the cell, isn't ruled out."]}, "run_times": {"this_property": ["Our DFT code, r²SCAN single point, 2 runs (8 atoms): 8 s (75 k-points) and 14 s (200 k-points) on 4 vCPUs.", "Our DFT code, r²SCAN single point with band energies, 2 runs (8 atoms, 5×5×5 k-mesh): 10 s (bands at 3 k-points) and 20 s (bands at 70 k-points) on 4 vCPUs (AMD EPYC).", "Our DFT code, r²SCAN DFPT permittivity and Born charges with their ground state (8 atoms, 75 k-points): 2.3 min on 16 vCPUs (AMD EPYC).", "Our DFT code, r²SCAN DFPT Γ-point phonons with their ground state (8 atoms, 75 k-points): 11 min on 16 vCPUs (AMD EPYC).", "pydefect, finite-size charge corrections: 3 s on 4 vCPUs (AMD EPYC)."]}}